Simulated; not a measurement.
{"formula": "TiS3", "space_group": "P2_1/m", "property": "the optical frequencies, with the atoms that move in each", "method": {"name": "lattice dynamics at Γ, starting from the crystal as relaxed in HSE06+D3", "program": "our DFT code", "run_in": "HSE06+D3", "as_run": ["Our DFT code calculated the vibrations at Γ by perturbation theory in HSE06+D3, for the relaxed crystal. The force constants come from a coarser k-mesh than usual, and are corrected by the change that r²SCAN shows between the two."], "in_general": "The harmonic frequencies at the zone centre of the primitive cell are calculated in the ground state's own method and magnetic order, for a metal or an insulator. They leave out the longitudinal shift, anharmonicity and the rest of the zone, so they can't show that a crystal is stable. Against 15 or more crystals' measurements, r²SCAN's and HSE06's highest frequency was typically 2 or 3% off, more if soft. Our DFT code gives the force constants, or VASP the forces on displaced atoms, from which our own scripts take them. The scripts impose the crystal's symmetry and the acoustic sum rule, and find the modes."}, "notes": ["Our DFT code calculated the vibrations at Γ by perturbation theory in HSE06+D3, for the relaxed crystal. The force constants come from a coarser k-mesh than usual, and are corrected by the change that r²SCAN shows between the two."], "values": {"lowest_optical_vibration_at_Γ_in_cm⁻¹": 91, "highest_vibration_at_Γ_without_the_longitudinal_shift_in_cm⁻¹": 589}, "structure": {"cell": {"a": 4.866, "b": 3.352, "c": 8.577, "beta": 97.29}, "sites": [["Ti", "2e", 0.2155, 0.25, 0.3444], ["S", "2e", 0.0347, 0.25, 0.8257], ["S", "2e", 0.6201, 0.25, 0.8318], ["S", "2e", 0.7381, 0.25, 0.4489]], "relaxed_in": "HSE06+D3", "starting_structure": "a measured one from the Crystallography Open Database"}, "notes_on_the_results": {"notes": ["Optical vibrations at Γ in cm⁻¹, each with the element that has the largest share of its kinetic energy: 91 (93% S), 107 (92% S), 109 (100% S), 116 (100% S), 128 (71% S), 142 (62% S), 195 (71% S), 229 (99% S), 236 (99% S), 236 (100% S), 297 (69% Ti), 307 (66% Ti), 316 (86% S), 317 (81% S), 326 (83% S), 346 (63% S), 364 (59% Ti), 401 (51% Ti), 433 (50% Ti), 583 (97% S), 589 (97% S). In a polar crystal these are the transverse frequencies.", "Each element's frequency in cm⁻¹, if one of its atoms moved in every primitive cell, all in step, with the other atoms held, as a root mean square over sites and directions: Ti 293 and S 293. That leaves out the forces between an atom and its own copies, the nearest 3.4 Å away, so an atom that moved alone could be far faster. The root mean square of all the frequencies at Γ, with the three acoustic ones as zero, is 293 cm⁻¹."]}, "run_times": {"this_calculation": ["Our DFT code, HSE06+D3 DFPT Γ-point phonons with their ground state (8 atoms, 72 k-points): 9.5 min on 16 vCPUs (AMD EPYC).", "Our DFT code, r²SCAN DFPT Γ-point phonons with their ground state, 2 runs (8 atoms): 74 s (72 k-points) and 3.5 min (288 k-points) on 16 vCPUs (Intel Xeon).", "Together these used 3.8 vCPU-hours."]}}